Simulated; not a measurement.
{"material": "amorphous SiO₂/largely crystalline HfO₂ with an oxide layer of 75% Sn and 25% Ti", "family": "dipole layers between amorphous silica and largely crystalline hafnia", "design": {"dopant": "Ti", "codopant": "Sn", "share": 75}, "added_cations_1e14_per_cm2": {"Sn": 5.44, "Ti": 1.81}, "method": "Learned potentials made this structure. NEP89 quenched the two films, and PET-MAD relaxed them, and then, with every mass set to 25 u, melted the middle of the stack at 5000 K, held it at 3200 K for 4.5 ps, cooled it to 1400 K in 9 ps and then to 100 K, and relaxed it. r²SCAN at 500 eV (PAW, Γ point, dipole correction) then relaxed it for up to 12 steps, towards 0.12 eV/Å. Atoms tagged 0 stayed where the potentials put them, and those tagged 2 moved as one body. The undoped stacks' and crystalline oxides' values were calculated beforehand in the DFT code, with the same PAW files. A threshold shift is the vacuum step of a blank, which is the same stack with a layer of HfO₂, less this stack's.", "check_against_measurements": "This method missed its check: for six elements, differences between mean shifts were 0.32 V off, where 0.25 was allowed and predicting no change gives 0.44. That supports a large change's direction, and not its size. The other quantities are unchecked. No measured shift was compared for Sn. Measured with Ti alone, in other stacks: about +0.25 V for 1 nm of its oxide (Maeng et al., Applied Physics Letters 96, 082905, 2010).", "limits": "There is no silicon channel, gate metal or fixed charge, and the layer was put at the interface by hand. The potentials have no explicit long-range electrostatics. PET-MAD's energies favour large dipoles more than r²SCAN's do, so it probably exaggerates differences between layers. The slab's free faces can set its gap. The melt's height is fixed by an assumed volume for each oxide, which the added thickness mostly repeats.", "note": "This is one small glass. Its step scatters from glass to glass by 0.6 to 1.2 V, depending on the layer, so only the mean of many is a prediction. A state's shares are as the DFT code divides it among the atoms, and another division would give other shares.", "zero_of_the_shifts": "The blank only adds HfO₂ to HfO₂, which should shift nothing, yet its vacuum step lies 0.26 ± 0.05 V from that of the stack with no layer, for an unknown cause. So the zero of these shifts is unsure by about that much, and those from the blank were mostly more negative than the measured ones. This layer's mean shift is negative from the blank and positive from the stack with no layer, so the calculation doesn't show which way it moves a threshold.", "threshold_shift_of_all_cells_V": {"mean": -0.177, "standard_error": 0.064, "cells": 120, "mean_from_the_stack_with_no_layer": 0.059}, "r2SCAN": {"vacuum_step_hafnia_less_silica_eV": -1.664, "slab_gap_eV": 3.054, "highest_filled_state_shares": {"O": 0.95, "Si": 0.01, "Hf": 0.03, "Ti": 0.0, "Sn": 0.0}, "lowest_empty_state_shares": {"O": 0.58, "Si": 0.03, "Hf": 0.02, "Ti": 0.03, "Sn": 0.34}, "threshold_shift_V": -0.113, "largest_force_left_eV_per_angstrom": 0.331, "dopants": {"Sn": {"effective_coordination_number": 4.49, "oxygen_bond_angstrom": 1.993, "share_of_its_oxygens_on_Si": 0.3, "share_of_its_oxygens_on_Hf": 0.52}, "Ti": {"effective_coordination_number": 4.13, "oxygen_bond_angstrom": 1.879, "share_of_its_oxygens_on_Si": 0.44, "share_of_its_oxygens_on_Hf": 0.56}}, "Si_O_Si_bridges": 39, "oxygens_on_one_Si": 18, "O_O_bonds": 0}, "structure_from_the_learned_potentials": {"cell_angstrom": [10.5, 10.5, 30.0], "elements": "O O Si O Si Si Si O O O O Si O O O O O O O Si O Si O Si O Si Si O O Si O Si O O O O O Si O O Si O Si Si O O Si O O O O Si Si O O O Si O Si O O O O O O O O Si O Si Si O O O O O Hf O O Hf Hf Hf O O Hf O O O O O Hf O O Hf Hf Hf Hf O O O O O Hf O Hf O O O Hf O O O O O O O Hf Hf Hf Hf Hf O Hf Hf O O O O O O Hf O O Hf O O O Hf O O Hf O O O Ti Sn Sn O Sn O O Sn O O O O O O Ti O O Sn O O O Sn O O", "tags": "101011100100100101101010100100100100001110111010000001001110011101100010112121111111211222211212121111211221211222221111112121111111211112211111111111111111111111111111", "positions_angstrom": [[5.018, 10.42, 11.493], [4.858, 1.587, 7.848], [5.078, 7.018, 9.744], [4.294, 5.002, 6.926], [0.651, 4.333, 11.7], [3.47, 0.37, 11.494], [2.64, 1.314, 16.497], [9.667, 4.363, 6.331], [8.791, 8.791, 8.474], [2.91, 1.28, 12.708], [9.619, 6.216, 7.994], [8.195, 3.984, 6.952], [4.306, 6.318, 10.965], [8.882, 0.385, 5.379], [7.023, 5.058, 6.595], [10.257, 3.847, 10.414], [2.601, 3.229, 6.115], [2.435, 9.603, 11.489], [7.715, 3.068, 11.045], [2.325, 1.642, 6.216], [3.374, 1.285, 10.173], [7.65, 1.052, 6.225], [8.866, 5.188, 15.691], [9.894, 7.629, 8.73], [8.716, 6.952, 17.767], [5.708, 5.776, 7.183], [1.197, 8.036, 6.455], [10.195, 5.542, 12.344], [0.794, 8.129, 8.052], [0.125, 5.529, 6.9], [5.982, 8.186, 10.469], [8.999, 10.402, 8.48], [2.305, 1.253, 7.819], [4.619, 3.735, 15.396], [0.942, 1.291, 5.473], [7.701, 0.554, 7.777], [5.988, 5.991, 8.771], [3.509, 1.893, 8.725], [7.664, 9.926, 11.723], [1.605, 7.444, 12.744], [3.613, 5.223, 11.924], [0.524, 9.231, 5.602], [6.158, 9.278, 11.716], [8.207, 5.563, 17.121], [0.806, 3.287, 12.873], [8.339, 3.732, 8.548], [1.281, 8.992, 12.475], [3.242, 3.494, 8.735], [4.696, 9.592, 7.291], [5.389, 7.23, 6.522], [7.774, 2.646, 6.172], [4.857, 0.524, 6.59], [4.173, 8.086, 7.199], [8.211, 5.505, 10.583], [3.883, 7.493, 8.693], [3.593, 0.827, 5.607], [8.649, 3.998, 10.098], [1.472, 4.98, 15.365], [9.219, 6.489, 11.388], [1.544, 5.079, 7.56], [6.196, 0.616, 5.692], [4.598, 3.934, 11.846], [2.123, 4.893, 11.335], [10.074, 7.274, 10.285], [0.556, 6.672, 5.834], [9.285, 0.407, 9.996], [3.523, 5.718, 13.502], [10.387, 0.167, 5.959], [2.803, 8.039, 6.338], [2.924, 4.26, 7.33], [9.213, 10.441, 11.577], [10.269, 0.291, 7.57], [8.169, 0.993, 18.118], [8.501, 0.831, 21.823], [6.061, 4.388, 22.797], [10.34, 2.309, 19.631], [1.786, 6.134, 23.774], [5.037, 6.197, 21.069], [3.107, 4.402, 19.986], [1.685, 5.911, 19.758], [9.079, 0.754, 19.856], [6.722, 2.719, 18.477], [6.836, 5.216, 13.696], [8.437, 7.888, 21.758], [9.471, 0.886, 23.552], [7.741, 2.619, 20.225], [0.981, 4.557, 18.209], [6.059, 0.888, 22.804], [8.257, 2.636, 23.898], [3.116, 7.886, 23.735], [6.949, 6.14, 22.179], [5.373, 9.24, 16.963], [1.755, 2.011, 15.304], [1.786, 9.632, 23.777], [3.834, 7.904, 21.844], [6.95, 2.637, 22.179], [1.83, 2.807, 19.731], [8.255, 6.13, 23.894], [7.573, 5.939, 20.174], [9.987, 2.724, 16.268], [9.771, 10.23, 15.944], [0.09, 7.32, 14.876], [9.473, 4.386, 23.539], [10.322, 9.25, 11.808], [1.106, 1.463, 13.478], [3.112, 0.884, 23.725], [0.034, 2.628, 22.835], [5.497, 1.223, 18.755], [6.949, 9.638, 22.182], [8.493, 4.372, 21.83], [2.652, 6.095, 21.935], [8.255, 9.632, 23.904], [0.034, 6.133, 22.838], [0.033, 9.632, 22.847], [6.059, 7.888, 22.806], [0.746, 4.381, 24.611], [4.026, 4.352, 21.856], [3.917, 0.901, 21.842], [6.255, 8.92, 15.118], [9.379, 4.42, 19.994], [5.657, 9.787, 18.943], [2.268, 7.82, 20.312], [9.471, 7.886, 23.547], [8.571, 7.754, 19.609], [3.114, 4.388, 23.723], [6.461, 7.843, 19.047], [2.573, 2.63, 21.87], [5.041, 9.659, 21.082], [3.745, 9.225, 18.793], [2.673, 9.65, 21.977], [3.644, 8.06, 17.085], [4.945, 7.277, 15.542], [0.746, 0.886, 24.621], [0.741, 8.978, 15.89], [10.196, 9.572, 19.555], [10.153, 6.4, 19.886], [5.543, 4.117, 19.039], [1.785, 2.633, 23.772], [0.745, 7.88, 24.619], [2.478, 0.862, 20.009], [1.789, 9.488, 19.304], [6.55, 5.632, 16.962], [0.752, 4.358, 20.76], [5.011, 2.601, 21.363], [1.906, 6.501, 14.33], [8.603, 1.277, 16.201], [5.621, 2.005, 15.205], [7.074, 2.692, 16.412], [6.448, 3.696, 12.386], [1.248, 9.83, 13.929], [8.435, 7.307, 12.516], [5.663, 6.029, 18.995], [2.027, 10.383, 16.964], [8.443, 4.305, 18.163], [3.851, 6.455, 18.181], [2.317, 2.471, 17.63], [5.839, 8.722, 13.199], [1.489, 8.139, 17.714], [0.999, 3.674, 16.55], [2.516, 7.851, 15.357], [9.766, 1.048, 12.623], [5.441, 5.452, 15.158], [6.968, 0.348, 15.332], [7.521, 9.752, 20.109], [6.333, 2.071, 13.405], [8.828, 6.558, 14.291], [7.776, 7.839, 15.304], [4.128, 1.005, 15.967]]}, "structure_after_r2SCAN": {"cell_angstrom": [10.5, 10.5, 30.0], "elements": "O O Si O Si Si Si O O O O Si O O O O O O O Si O Si O Si O Si Si O O Si O Si O O O O O Si O O Si O Si Si O O Si O O O O Si Si O O O Si O Si O O O O O O O O Si O Si Si O O O O O Hf O O Hf Hf Hf O O Hf O O O O O Hf O O Hf Hf Hf Hf O O O O O Hf O Hf O O O Hf O O O O O O O Hf Hf Hf Hf Hf O Hf Hf O O O O O O Hf O O Hf O O O Hf O O Hf O O O Ti Sn Sn O Sn O O Sn O O O O O O Ti O O Sn O O O Sn O O", "tags": "101011100100100101101010100100100100001110111010000001001110011101100010112121111111211222211212121111211221211222221111112121111111211112211111111111111111111111111111", "positions_angstrom": [[5.098, 10.371, 11.448], [4.858, 1.587, 7.848], [5.071, 6.995, 9.724], [4.294, 5.002, 6.926], [0.723, 4.159, 11.535], [3.535, 0.262, 11.445], [2.562, 1.002, 16.333], [9.667, 4.363, 6.331], [8.791, 8.791, 8.474], [3.002, 1.072, 12.735], [9.619, 6.216, 7.994], [8.195, 3.984, 6.952], [4.317, 6.287, 10.95], [8.882, 0.385, 5.379], [7.023, 5.058, 6.595], [10.272, 3.68, 10.306], [2.601, 3.229, 6.115], [2.525, 9.469, 11.395], [7.695, 2.895, 10.955], [2.325, 1.642, 6.216], [3.392, 1.232, 10.163], [7.65, 1.052, 6.225], [8.554, 4.894, 15.531], [9.894, 7.629, 8.73], [8.381, 6.515, 17.662], [5.708, 5.776, 7.183], [1.197, 8.036, 6.455], [10.314, 5.341, 12.277], [0.794, 8.129, 8.052], [0.125, 5.529, 6.9], [6.016, 8.141, 10.391], [8.999, 10.402, 8.48], [2.305, 1.253, 7.819], [4.394, 3.528, 15.111], [0.942, 1.291, 5.473], [7.701, 0.554, 7.777], [5.988, 5.991, 8.771], [3.509, 1.893, 8.725], [7.709, 9.786, 11.687], [1.498, 7.301, 12.566], [3.584, 5.112, 11.771], [0.524, 9.231, 5.602], [6.197, 9.184, 11.653], [7.855, 5.15, 16.972], [0.985, 3.06, 12.628], [8.339, 3.732, 8.548], [1.292, 8.858, 12.289], [3.242, 3.494, 8.735], [4.696, 9.592, 7.291], [5.389, 7.23, 6.522], [7.774, 2.646, 6.172], [4.857, 0.524, 6.59], [4.173, 8.086, 7.199], [8.234, 5.33, 10.692], [3.883, 7.493, 8.693], [3.593, 0.827, 5.607], [8.662, 3.861, 10.09], [1.191, 4.658, 15.161], [9.299, 6.338, 11.403], [1.544, 5.079, 7.56], [6.196, 0.616, 5.692], [4.59, 3.835, 11.644], [2.136, 4.798, 11.097], [10.051, 7.166, 10.265], [0.556, 6.672, 5.834], [9.235, 0.46, 9.975], [3.386, 5.498, 13.362], [10.387, 0.167, 5.959], [2.803, 8.039, 6.338], [2.924, 4.26, 7.33], [9.216, 10.387, 11.513], [10.269, 0.291, 7.57], [7.851, 0.551, 17.918], [8.164, 0.338, 21.674], [5.716, 3.838, 22.651], [10.031, 1.745, 19.408], [1.441, 5.585, 23.628], [4.688, 5.653, 20.923], [2.759, 3.857, 19.852], [1.316, 5.334, 19.674], [8.723, 0.261, 19.683], [6.35, 2.238, 18.335], [6.608, 5.214, 13.542], [8.08, 7.364, 21.628], [9.126, 0.336, 23.406], [7.417, 2.147, 20.059], [0.754, 4.178, 18.011], [5.714, 0.338, 22.659], [7.912, 2.086, 23.753], [2.771, 7.336, 23.59], [6.604, 5.591, 22.033], [5.11, 8.973, 16.881], [1.699, 1.819, 15.186], [1.441, 9.082, 23.632], [3.537, 7.331, 21.725], [6.604, 2.087, 22.034], [1.492, 2.243, 19.611], [7.91, 5.58, 23.748], [7.245, 5.43, 20.043], [9.775, 2.445, 16.044], [9.644, 10.058, 15.812], [-0.187, 7.083, 14.718], [9.128, 3.836, 23.393], [10.402, 9.255, 11.548], [1.121, 1.267, 13.365], [2.767, 0.334, 23.579], [-0.31, 2.078, 22.69], [5.189, 0.762, 18.816], [6.604, 9.088, 22.036], [8.124, 3.84, 21.704], [2.296, 5.537, 21.814], [7.91, 9.082, 23.759], [-0.311, 5.584, 22.692], [-0.312, 9.082, 22.701], [5.714, 7.338, 22.66], [0.401, 3.831, 24.466], [3.688, 3.813, 21.722], [3.586, 0.366, 21.712], [6.022, 8.744, 15.024], [8.963, 3.941, 19.853], [5.32, 9.323, 18.862], [2.048, 7.202, 20.13], [9.126, 7.336, 23.402], [8.254, 7.282, 19.487], [2.769, 3.838, 23.578], [6.127, 7.376, 18.982], [2.23, 2.099, 21.741], [4.679, 9.105, 21.002], [3.38, 8.864, 18.695], [2.262, 9.071, 21.787], [3.327, 7.842, 16.914], [4.692, 7.133, 15.336], [0.401, 0.336, 24.475], [0.559, 8.767, 15.692], [9.831, 9.051, 19.514], [9.816, 5.896, 19.769], [5.207, 3.683, 18.842], [1.44, 2.083, 23.626], [0.4, 7.331, 24.473], [2.138, 0.338, 19.946], [1.46, 8.946, 19.408], [6.211, 5.297, 16.766], [0.352, 3.784, 20.597], [4.664, 2.061, 21.238], [1.488, 6.21, 14.127], [8.37, 1.017, 16.046], [5.472, 1.864, 14.951], [6.832, 2.393, 16.317], [6.434, 3.666, 12.214], [1.186, 9.642, 13.753], [8.513, 7.179, 12.506], [5.301, 5.595, 18.757], [2.133, 9.96, 16.388], [8.108, 3.892, 18.004], [3.576, 6.159, 17.908], [2.031, 1.959, 17.555], [5.813, 8.532, 13.078], [1.159, 8.049, 17.568], [0.801, 3.332, 16.37], [2.202, 7.401, 15.236], [9.724, 0.935, 12.632], [5.034, 5.302, 14.868], [6.762, 0.145, 15.09], [7.173, 9.29, 19.993], [6.457, 2.098, 13.318], [8.472, 6.396, 14.282], [7.589, 7.756, 15.324], [4.116, 0.934, 15.978]]}, "run_times": ["melt and quench of 2 cells with the learned potential PET-MAD, 64 runs (168 atoms): 2,033 to 5,583 s each on 4 vCPUs (AMD EPYC, Intel Xeon).", "r²SCAN relaxation, 127 runs (168 atoms): 109 to 1,089 s each on 16 vCPUs (AMD EPYC, Intel Xeon).", "HSE06 single point, 3 runs (168 atoms): 490 to 1,494 s each on 16 vCPUs (AMD EPYC, Intel Xeon)."]}